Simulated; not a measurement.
{"formula": "FeNb3Se8S2", "space_group": "Pm", "property": "one free layer's structure and bands, and the energy to peel it off the crystal", "method": {"name": "r²SCAN+rVV10", "program": "dft", "known_error": "Layers with moments or a Hubbard U are all but untested against measurement, and in our tests of r²SCAN+rVV10 on others its exfoliation energies lay within the wide scatter of measurements for three crystals and 35% under the one measurement for a fourth, and of gapless layers only graphene has been compared, whose work function it put 0.3 eV too low."}, "notes": ["The layer is polar, so its work functions are for its lower face and then its upper one, by the heights in its structure.", "The layer's values leave out spin–orbit coupling.", "The free layer keeps the order of spins that it has within the crystal, though the crystal as a whole is antiferromagnetic, and no other was tried.", "r²SCAN can give a metal moments that the real one lacks, so the layer's may be false, and so may the bands that it has with them.", "The shortest contact between the crystal's layers is Se–Se.", "The layer was relaxed with about 14 Å of vacuum between its images, keeping its symmetry, and wasn't tested for distortions or unstable vibrations. Its cell is converged to about 0.3% by its stress, with any steps made between relaxations in fixed cells.", "The space group and the ground state are the bulk crystal's, as are the sizes of the errors in the later notes, though their warnings about the method hold for the layer too.", "The remaining notes are on the crystal's structure and ground state.", "Without a U, r²SCAN+rVV10 can turn an insulating sulfide or selenide with moments into a metal, as r²SCAN did GaV₄S₈ in our tests, though most such metals had no gap in HSE06 either.", "r²SCAN+rVV10 can give a metal moments that are too large, or that the real one lacks, and can choose the wrong order."], "caution": "The crystal's structure or ground state is in some doubt; see the notes after the results.", "structure": {"free_layer": {"layer_group_in_its_standard_setting": "pm11", "cell": {"a": 3.47, "b": 10.391, "gamma": 90.0}, "columns": ["element", "x", "y", "height_Å", "moment_within_its_sphere_μB"], "atoms": [["Fe", 0.0, 0.0025, -0.484, 2.47], ["Nb", 0.5, 0.6636, -1.856, 0.01], ["Nb", 0.5, 0.2082, 0.223, -0.26], ["Nb", 0.0, 0.5455, 1.823, 0.02], ["Se", 0.0, 0.7109, -3.791, -0.01], ["Se", 0.0, 0.4999, -2.985, 0.0], ["Se", 0.5, 0.928, -2.092, -0.1], ["Se", 0.0, 0.7358, -0.05, 0.01], ["Se", 0.5, 0.4728, 0.006, 0.0], ["Se", 0.0, 0.2829, 2.086, 0.01], ["Se", 0.5, 0.7131, 2.875, 0.0], ["Se", 0.5, 0.5077, 3.791, 0.0], ["S", 0.0, 0.2131, -1.467, 0.01], ["S", 0.5, 0.999, 1.081, -0.01]], "relaxed_in": "r²SCAN+rVV10"}, "bulk_crystal": {"cell": {"a": 9.08, "b": 3.492, "c": 10.429, "beta": 115.46}, "sites": [["Fe", "1a", 0, 0, 0], ["Nb", "1a", 0.2799, 0, 0.5522], ["Nb", "1b", 0.0958, 0.5, 0.8281], ["Nb", "1b", 0.8216, 0.5, 0.2741], ["Se", "1a", 0.0405, 0, 0.2777], ["Se", "1a", 0.3168, 0, 0.8275], ["Se", "1a", 0.5823, 0, 0.1522], ["Se", "1a", 0.7106, 0, 0.4031], ["Se", "1b", 0.0609, 0.5, 0.5475], ["Se", "1b", 0.3876, 0.5, 0.4222], ["Se", "1b", 0.5228, 0.5, 0.673], ["Se", "1b", 0.7883, 0.5, 1.001], ["S", "1a", 0.8898, 0, 0.7491], ["S", "1b", 0.1962, 0.5, 0.0742]], "relaxed_in": "r²SCAN+rVV10", "starting_structure": "a calculated one from the Materials Project"}}, "values": {"exfoliation_energy_meV_per_Å2": 25.1, "exfoliation_energy_meV_per_atom": 65, "layer_band_gap_eV": 0.0, "layer_states_at_fermi_level_per_eV_per_atom": 0.27, "layer_work_function_eV": [4.66, 4.62], "layer_step_in_vacuum_level_eV": 0.04, "layer_magnetic_order": "ferrimagnetic", "layer_net_moment_μB_per_formula_unit": 2.01, "layer_thickness_between_outermost_nuclei_Å": 7.58, "layer_strain_when_freed_percent": {"least": -0.6, "greatest": -0.4}, "layer_spacing_in_the_crystal_Å": 8.2, "shortest_contact_between_layers_Å": 3.2}, "ground_state": {"method": "r²SCAN+rVV10", "program": "dft", "energy_above_hull_meV_per_atom": 27, "magnetic_order": "antiferromagnetic", "kind_of_order_is_decided_in_this_method": false}, "notes_on_the_results": {"notes": ["The remaining notes are on the crystal's structure and ground state.", "The magnetic order is undecided, since the lowest states are too close to rank with confidence."]}, "run_times": {"this_property": ["r²SCAN+rVV10 single point, 8 runs (spin-polarised): from 29 s (14 atoms, 96 k-points, cell with vacuum) to 10 min (28 atoms, 384 k-points) on 16 vCPUs, summing to 28 min.", "r²SCAN+rVV10 relaxation in a fixed cell, 4 runs (14 atoms, 96 k-points, spin-polarised, cell with vacuum): from 80 s (5 steps) to 2.4 min (7 steps) on 16 vCPUs, summing to 7.1 min.", "r²SCAN+rVV10 single point with band energies (14 atoms, 96 k-points, bands at 99 k-points, spin-polarised, cell with vacuum): 2.0 min on 16 vCPUs (AMD EPYC).", "Together these used 9.9 vCPU-hours."]}}